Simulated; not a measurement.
{"molecule": "TiCpH2", "what": "The cross section and rate for the ionisation of (cyclopentadienyl)dihydridotitanium by electrons, with its polarisability, in the gas", "formula": "C5H7Ti", "ligands": {"Cp": "cyclopentadienyl"}, "about": "Each species is calculated as one molecule in vacuum, in its lowest form found. Molecules are chosen to fill series, and some have never been made.", "series": ["The ions of MCpH2, in the gas", "The ions of TiH2X, in the gas", "The ions of TiCpX2, in the gas", "The ions of TiCpHₙ, in the gas"], "method": {"structure": "The lowest form found of the neutral, a doublet, from starts that the learned potential OrbMol-v2 proposed. It was relaxed in ωB97X-D3(BJ), in PySCF.", "cross_section": "The binary-encounter-Bethe (BEB) model of Kim and Rudd (Phys. Rev. A 50, 3954), a formula with no fitted constant, on the binding and kinetic energies of Hartree–Fock orbitals from PySCF 2.15.1. Those are in def2-TZVP. The level with the largest share (58%) of the orbital that ωB97X-D3(BJ)'s ion lacks is moved to ωB97M-V's vertical ionisation energy, as is any that lies above that, and the others keep Hartree–Fock's energies, which are often too deep. The rates depend strongly on those levels, so they're rougher than the peak. It's the total over all the ions that a collision gives, but leaves out excitation followed by autoionisation. Orbitals of like energies are listed together. Atoms beyond Ne have that basis uncontracted, and SBKJC core potentials, after Huo and Kim (Chem. Phys. Lett. 319, 576). Ionisation from those cores is left out.", "on_G₀W₀'s_levels": "The same sum, on ωB97X-D3(BJ)'s orbitals in that basis, with their binding energies from PySCF's G₀W₀ (density-fitted, by analytic continuation), and with no level moved. Each estimates a band of the photoelectron spectrum, without spin–orbit coupling, though beyond about 20 eV a real band often breaks up into satellites. Levels that DFT puts deeper than 40 eV only keep DFT's energies, and are marked so. A level's make-up is Löwdin's, in the free atoms' orbitals. Each spin has levels of its own, which only roughly stand for the ion's multiplets.", "dipole_and_polarisability": "ωB97M-V without its VV10 term, in PySCF, with all electrons in x2c-TZVPPall and diffuse functions. The polarisability is the electronic part alone, from the dipole in small static fields."}, "checks_against_measurements": ["On 1 measured peak cross section of a transition metal's compound, BEB on Hartree–Fock's levels is off by 0.30 Å² (2.0%), but that is too few to judge. BEB on G₀W₀'s levels is off by 9.7%.", "The rates, and the cross sections away from the peak, aren't checked.", "On 23 measured first photoelectron bands of transition metals' compounds (mostly closed shells), G₀W₀ is off by a mean of 0.25 eV (2.6%) and at most 0.7 eV, which passes the limit of 5% that was set beforehand. Their deeper levels aren't checked.", "On 16 measured polarisabilities (of hydrides, halides, three metallocenes and OsO4), ωB97M-V is off by a mean of 0.31 Å³ (3.6%), which passes the limit of 6% that was set beforehand, as do its trends. It had no case like this one, so this counts as unchecked."], "vertical_ionisation_energy_eV": {"ωB97M-V": 7.57, "PBE0-D3(BJ)": 7.47, "r²SCAN-D4": 7.33, "B2GP-PLYP-D3(BJ)": 7.36, "CCSD(T)": 7.43}, "Hartree–Fock_orbitals_[binding_eV,kinetic_eV,electrons]": [[9.8, 31.1, 4], [10.4, 32.6, 1], [10.5, 21.7, 1], [10.5, 28.5, 1], [11.1, 18.5, 1], [12.5, 88.3, 1, "moved to the ionisation energy"], [14.9, 36.8, 4], [15.4, 26.1, 2], [15.6, 34.1, 4], [19.8, 26.2, 2], [20.7, 35.8, 4], [26.8, 41.5, 4], [32.5, 38.8, 2], [48.3, 66.1, 1], [49.5, 65.5, 2], [51.2, 65.9, 2], [52.2, 65.7, 1], [79.6, 37.2, 1], [81.6, 37.2, 1], [306.2, 435.9, 10]], "BEB_cross_section_Å²": {"8 eV": 0.0248, "10 eV": 0.215, "12 eV": 1.29, "15 eV": 3.02, "20 eV": 6.21, "30 eV": 10.8, "50 eV": 14.3, "70 eV": 15.1, "100 eV": 14.6, "200 eV": 11.6, "500 eV": 6.84, "1000 eV": 4.15}, "its_peak": {"eV": 72, "Å²": 15.1}, "BEB_rate_coefficient_for_Maxwellian_electrons_m³_per_s": {"kT = 2 eV": {"value": 6.1e-16, "with_the_methods'_highest_and_lowest_ionisation_energies": [6.1e-16, 6.4e-16]}, "kT = 3 eV": {"value": 4.2e-15, "with_the_methods'_highest_and_lowest_ionisation_energies": [4.2e-15, 4.3e-15]}, "kT = 5 eV": {"value": 2.4e-14, "with_the_methods'_highest_and_lowest_ionisation_energies": [2.4e-14, 2.4e-14]}, "kT = 10 eV": {"value": 1.1e-13, "with_the_methods'_highest_and_lowest_ionisation_energies": [1.1e-13, 1.1e-13]}}, "on_G₀W₀'s_levels": {"G₀W₀_levels_[binding_eV,kinetic_eV,electrons,make-up]": [[7.8, 86.1, 1, "75% Ti 3d"], [9.6, 23.6, 2, "50% C 2p, 44% H 1s"], [9.6, 39.0, 1, "38% C 2p, 34% Ti 3d"], [9.7, 35.0, 2, "86% C 2p"], [9.8, 42.3, 1, "38% Ti 3d, 35% C 2p"], [10.3, 22.1, 1, "60% H 1s"], [10.3, 33.8, 1, "50% H 1s, 29% Ti 3d"], [13.7, 37.3, 4, "78% C 2p"], [13.9, 26.4, 2, "88% C 2p"], [14.3, 35.2, 4, "70% C 2p, 27% H 1s"], [18.0, 26.6, 2, "56% C 2p, 29% H 1s"], [18.5, 36.7, 4, "49% C 2p, 25% C 2s"], [23.0, 42.4, 4, "55% C 2s, 29% C 2p"], [27.5, 39.6, 2, "63% C 2s, 24% C 2p"], [43.2, 64.9, 3, "98% Ti 3p", "DFT's"], [44.3, 65.2, 3, "98% Ti 3p", "DFT's"], [69.0, 36.8, 2, "97% Ti 3s", "DFT's"], [280.2, 435.4, 10, "99% C 1s", "DFT's"]], "BEB_cross_section_Å²": {"8 eV": 0.011, "10 eV": 0.283, "12 eV": 1.52, "15 eV": 3.55, "20 eV": 7.18, "30 eV": 12.2, "50 eV": 16.0, "70 eV": 16.7, "100 eV": 16.1, "200 eV": 12.7, "500 eV": 7.47, "1000 eV": 4.53}, "its_peak": {"eV": 72, "Å²": 16.7}, "BEB_rate_coefficient_for_Maxwellian_electrons_m³_per_s": {"kT = 2 eV": 7.1e-16, "kT = 3 eV": 4.9e-15, "kT = 5 eV": 2.8e-14, "kT = 10 eV": 1.3e-13}, "agreement": "Its first level, at 7.80 eV, is 3% above ωB97M-V's vertical ionisation energy. Its peak is 11% above that on Hartree–Fock's levels, and its rate at kT = 3 eV is 16% above theirs."}, "in_ωB97M-V": {"dipole_moment_D": 2.03, "mean_polarisability_Å³": 13.7}, "atoms_in_ωB97X-D3(BJ)_Å": "Ti 0.000 0.000 0.000; C 0.563 2.249 -0.456; C 1.548 1.411 -1.040; C 2.208 0.714 0.006; C 1.630 1.127 1.236; C 0.613 2.074 0.947; H -0.133 2.891 -0.998; H 1.740 1.301 -2.106; H 3.019 -0.006 -0.113; H 1.897 0.760 2.226; H -0.034 2.559 1.679; H -0.390 -0.893 1.464; H -0.538 -0.477 -1.605", "run_times": ["ωB97X-D3(BJ) relaxations of a neutral species, with its vibrations, and its single points in four functionals and with spin–orbit coupling, and its ions at that structure, its Hartree–Fock orbitals and its dipole in small fields, in PySCF (13 atoms): 1,209 s on 8 vCPUs (AMD EPYC).", "ωB97X-D3(BJ) single points of a neutral and its cation, with the neutral's Hartree–Fock orbitals and G0W0 levels, in PySCF (13 atoms): 199 s on 4 vCPUs (Intel Xeon)."]}